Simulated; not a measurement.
{"formula": "ScRh8", "space_group": "I4/mmm", "property": "optical response and colour of a metal", "method": {"name": "r²SCAN", "program": "dft", "known_error": "In our tests on 21 metals, its reflectance near 633 nm missed the measured one by 4 percentage points in the median, but by 19 to 28 in copper, TiN and AuAl₂, and in an earlier test by 38 in VN."}, "notes": ["The spectrum is that of independent particles, without local fields or spin–orbit coupling. The free electrons' damping isn't calculated, but taken as 0.1 eV. The transitions between bands are smeared by 0.1 eV, and their lifetimes, which would smooth peaks and dips, are left out.", "A reflectance is a flat surface's at normal incidence, and the colour is that of its mirror reflection in daylight. They and ε are means over polarisations. The film is free-standing and has that mean ε, and the sunlight is AM1.5G. The sphere is far smaller than the wavelength, and a value for a range is a mean over photon energy.", "These are the figures of the magnetic order that is given, and can change much with that order. The plasma energy and colour can be far off if the moments are false.", "The lowest plasmon is taken as the first energy at which ε₁ rises through zero with an ε₂ under 2, or under 5 if that zero is sharp. The strongest peak of energy loss can lie far higher. Over 8 eV ε₁ often grazes zero, so the plasmon can be many eV wide, and another zero could have counted. Its energy hasn't been tested against measurement."], "caution": "The crystal's structure or ground state is in some doubt; see the notes after the results.", "structure": {"cell": {"a": 8.17, "c": 3.845}, "sites": [["Sc", "2a", 0, 0, 0], ["Rh", "8h", 0.3293, 0.3293, 0], ["Rh", "8i", 0.3341, 0, 0]], "relaxed_in": "r²SCAN", "starting_structure": "a calculated one from the Open Quantum Materials Database"}, "values": {"unscreened_plasma_energy_of_free_electrons_eV": 4.33, "least_unscreened_plasma_energy_over_polarisations_eV": 3.95, "polarisation_of_plasmon_and_onset": "along c", "lowest_plasmon_eV": 9.52, "interband_onset_eV": null, "reflectance_percent": {"450 nm": 69, "550 nm": 71, "633 nm": 76, "650 nm": 76}, "permittivity_at_633_nm": {"ε1": -22, "ε2": 27}, "interband_ε2": {"0.5 eV": 215, "0.75 eV": 115, "1 eV": 74, "1.25 eV": 57, "1.5 eV": 45, "2 eV": 26, "3 eV": 17, "5 eV": 6.3}, "plasmonic_quality_−ε1/ε2_at_633_nm": 0.83, "colour_CIELAB": {"L*": 88, "a*": 1, "b*": 2, "C*": 3}, "sunlight_absorbed_by_an_opaque_piece_percent": 23, "daylight_through_a_10_nm_film_percent": 14, "width_of_hyperbolic_range_eV": 0.0, "absorption_of_a_small_sphere_in_water_um2_per_um3": {"400 to 700 nm": 9.7, "700 to 1350 nm": 2.0}, "mean_interband_ε2_from_800_to_2500_nm": 89}, "ground_state": {"method": "r²SCAN", "program": "dft", "energy_above_hull_meV_per_atom": 99, "magnetic_order": "ferromagnetic", "kind_of_order_is_decided_in_this_method": false}, "notes_on_the_results": {"notes": ["The free electrons' plasma energy is 4.33 eV (3.9 across c and 5.0 along c). The plasmon is given for light polarised along c, where the crystal conducts best. With the transitions between bands, the lowest plasmon lies at 9.52 eV, where that polarisation's ε₁ rises through zero and ε₂, with the free electrons' part, is 1.1.", "For light polarised along c, the ε₂ of the transitions between bands is already over 1 at 0.3 eV, the lowest energy that is looked at, so no onset is given. A clear window, in which it stays under 1 just above the plasmon, is looked for only where the plasmon lies under 5 eV.", "At 633 nm, depending on the polarisation, it reflects 74% across c and 79% along c, a contrast of 5 points.", "The absorption of a small sphere of it in water has no strong, clear peak between 0.5 and 5 eV, but rises to 68 μm² per μm³ by 5 eV. The sphere's plasmon needs ε₁ near −3.5 and a small ε₂.", "The remaining notes are on the crystal's structure and ground state.", "The magnetic order is undecided, since the lowest states are too close to rank with confidence. DFT often gives a metal weak moments that the real one lacks, so this one's may not be real."]}, "run_times": {"this_property": ["r²SCAN single point with independent-particle optics (9 atoms, 648 k-points, 161 bands, k·p interpolation between the k-points, spin-polarised): 3.8 min on 4 vCPUs (Intel Xeon)."]}}